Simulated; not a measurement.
{"formula": "PtAs2", "space_group": "Pa-3", "property": "the elastic constants, and the bulk, shear and Young's moduli", "method": {"name": "small strains, starting from the crystal as relaxed in PBEsol", "program": "our DFT code", "run_in": "PBEsol", "as_run": ["Our DFT code strained the relaxed crystal, in PBEsol."], "in_general": "The cell is strained slightly along each independent direction, its atoms are relaxed, and the elastic constants are read from the stresses, in the ground state's own method and magnetic order. The moduli are Hill's means for a dense polycrystal at 0 K. They say how a perfect crystal gives at first, and nothing of when it yields or breaks. Our DFT code, VASP or ABINIT gives the forces and stresses, and our own scripts fit the constants to them. Outside our DFT code they also relax the atoms, and they correct VASP's stress for its cutoff."}, "notes": ["Our DFT code strained the relaxed crystal, in PBEsol."], "structure": {"cell": {"a": 5.98}, "sites": [["Pt", "4a", 0, 0, 0], ["As", "8c", 0.383, 0.383, 0.383]], "relaxed_in": "PBEsol", "starting_structure": "a measured one from the Crystallography Open Database"}, "values": {"bulk_modulus_in_GPa": 156, "shear_modulus_in_GPa": 92, "Young's_modulus_in_GPa": 231}, "notes_on_the_results": {"notes": ["Elastic constants in GPa (atoms relaxed under strains of about 1%): C₁₁ = 326, C₁₂ = 70.9, C₄₄ = 74.0.", "A polycrystal, by Hill's mean: bulk modulus 156 GPa, shear modulus 92.1 GPa, Young's modulus 231 GPa, Poisson's ratio 0.25."]}, "run_times": {"this_calculation": ["Our DFT code, PBEsol relaxation in a fixed cell for the elastic constants, 2 runs (12 atoms, 12×12×12 k-mesh, 4 steps): 2.4 to 3.3 min each on 16 vCPUs (Intel Xeon)."]}}